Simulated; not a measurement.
{"formula": "PdAgAu6", "space_group": "P4/mmm", "property": "Mössbauer parameters", "of": {"nucleus": "197Au"}, "method": {"name": "r²SCAN", "program": "dft", "known_error": "Those of linear gold(I) were 11 to 38% too small, and those of square-planar gold(III) up to 1.9 mm/s off, most of all where the measured one is near zero."}, "notes": ["Spin–orbit coupling is left out, which can move the gradients at and beside Au. In our tests it moved some heavy elements' by next to nothing, and Bi's in Bi₂Se₃ by over half.", "Where the asymmetry is near 1, the signs and Vzz's axis say little."], "caution": "Some of these results are doubtful; see the notes after them.", "structure": {"cell": {"a": 5.768, "c": 4.119}, "sites": [["Pd", "1a", 0, 0, 0], ["Ag", "1c", 0.5, 0.5, 0], ["Au", "2f", 0, 0.5, 0], ["Au", "4k", 0.248, 0.248, 0.5]], "relaxed_in": "r²SCAN", "starting_structure": "a calculated one from the Alexandria database"}, "values": {"sites": {"Au1": {"isomer_shift_mm_per_s": null, "quadrupole_splitting_mm_per_s": 0.49, "Vzz_1e21_V_per_m2": 4.08, "asymmetry": 0.92, "Vzz_axis": "at right angles to c (towards a neighbouring Ag)"}, "Au2": {"isomer_shift_mm_per_s": null, "quadrupole_splitting_mm_per_s": 0.01}}}, "ground_state": {"method": "r²SCAN", "program": "dft", "energy_above_hull_meV_per_atom": 0, "magnetic_order": "none"}, "notes_on_the_results": {"notes": ["The parameters are for atoms at rest. Velocities are for the γ ray of 77.3 keV. The splitting has the sign of eQVzz, for the ground level's tabulated quadrupole moment Q of +547 mb (Stone, IAEA, INDC(NDS)-0833, 2021). A site's number counts its element's sites in the structure's order.", "At Au1 the isomer shift comes out as −0.24 mm/s.", "At Au2 the isomer shift comes out as −0.26 mm/s.", "At Au2, a coarser mesh of k-points changes the quadrupole splitting by 0.01 mm/s.", "So its gradient, in 10²¹ V/m², isn't given as a value: Vzz = +0.082 at right angles to c and η = 0.67.", "By Löwdin's projections in the DFT code, Au1's d orbitals hold 9.78 electrons, and dxy + dx²−y² − (dxz + dyz)/2 − dz² is −0.01, with z along the axis of Vzz; Au2's d orbitals hold 9.77 electrons, and dxy + dx²−y² − (dxz + dyz)/2 − dz² is 0.00, with z along the axis of Vzz. These counts move charge from anions to cations, so they compare only between sites with like neighbours, and to about 0.03 electron. A positive imbalance makes Vzz more positive, but uneven p orbitals, which aren't counted, often outweigh it.", "The isomer shift is against a source in Pt, from the density at the nucleus by a straight line that is fitted to the measured shifts of 12 sites. It misses those by nearly a fifth of their range, so the shift isn't given as a value."]}, "run_times": {"this_property": ["r²SCAN single point with electric field gradients (8 atoms, 2,744 k-points): 80 s on 4 vCPUs (Intel Xeon).", "r²SCAN single point with electric field gradients on a coarser k-mesh as a check (8 atoms, 1,408 k-points): 55 s on 4 vCPUs (Intel Xeon).", "r²SCAN single point (8 atoms, 648 k-points): 29 s on 4 vCPUs (AMD EPYC).", "Together these used 11 vCPU-minutes."]}}